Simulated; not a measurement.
{"formula": "Y3Ge2Se", "space_group": "Immm", "property": "orbital make-up of the electronic states", "method": {"name": "r²SCAN, with Löwdin's projections of the states", "program": "our DFT code", "known_error": "In our tests on 61 crystals, our DFT code and VASP agreed within 0.05 eV on a centre and 1 point on a share nine times in ten, but another choice of orbitals often changes a share by 10 to 60% of itself, and typically moves a centre by 0.1 eV, or by 0.3 for an early metal's d and 0.7 for a metal's p."}, "notes": ["Our DFT code projects the states on free atoms' orbitals, made orthogonal by Löwdin's method, and our own script averages over energy, so counts and shares are approximate.", "A shell's centre is the mean energy of the middle 80% of its filled states, over all its element's atoms, and its marks are the means around their 10% and 90% points. Its count includes its share of the bonds, so a formally empty shell has one too.", "Energies are from the Fermi level, and states are counted down to −17 eV. A shell may have gaps between its marks, so its centre is a mean and needn't be a level. Weight in a distant band can pull a mark far out, and the centre too.", "Densities of states are of both spins, and are converged to about 5%, except beside narrow peaks and in dips. Those at the Fermi level are averaged over about 0.1 eV, so beside a steep edge they take in its tail.", "The rest of the states lies in shells that aren't named, such as most elements' outer s, or in no orbital, as between the atoms. Most metals' empty p shells aren't projected on, so their neighbours' counts and shares take in part of that weight.", "The d shell of Y is wide enough to take in part of the neighbours' states, so its weight in the filled states and at the Fermi level can be too high.", "These states are calculated without spin–orbit coupling, which would split Se 4p."], "structure": {"cell": {"a": 4.072, "b": 5.84, "c": 12.612}, "sites": [["Y", "2a", 0, 0, 0], ["Y", "4i", 0, 0, 0.3313], ["Ge", "4j", 0.5, 0, 0.1642], ["Se", "2d", 0.5, 0, 0.5]], "relaxed_in": "r²SCAN", "starting_structure": "a calculated one from the Alexandria database"}, "values": {"filled_shells": {"Y 4d": {"electrons_per_atom": 2.0, "centre_eV": -2.12, "lower_mark_eV": null, "upper_mark_eV": -0.4}, "Ge 4s": {"electrons_per_atom": 1.4, "centre_eV": -7.62, "lower_mark_eV": -8.2, "upper_mark_eV": -6.6}, "Ge 4p": {"electrons_per_atom": 3.1, "centre_eV": -1.19, "lower_mark_eV": -2.6, "upper_mark_eV": -0.3}, "Se 4p": {"electrons_per_atom": 4.6, "centre_eV": -3.81, "lower_mark_eV": -4.4, "upper_mark_eV": -2.5}}, "states_at_the_fermi_level_per_eV_per_atom": 0.42, "mean_states_per_eV_per_atom_in_ranges_from_the_fermi_level": {"−1.5 to 0 eV": 0.84, "−0.3 to 0 eV": 0.59, "0 to 0.3 eV": 0.34, "0 to 1.5 eV": 0.22}, "shares_at_the_fermi_level_percent": {"Ge 4p": 53, "Y 4d": 40, "Se 4p": 4, "the rest": 3}, "states_at_the_fermi_level_per_eV_per_atom_of_its_element": {"Y 4d": 0.34, "Ge 4s": 0.005, "Ge 4p": 0.67, "Se 4p": 0.094}}, "ground_state": {"method": "r²SCAN", "program": "our DFT code", "energy_above_hull_meV_per_atom": 62, "magnetic_order": "none"}, "notes_on_the_results": {"notes": ["Part of Y 4d lies far down, among the s bands, which pull its lower mark down to −7.3 eV, so that isn't given as a value.", "Within 1.5 eV of the Fermi level the density of states, per eV and atom and averaged over about 0.1 eV, is highest (1.04) at −0.60 eV. It stays above half of that from −2.23 to −0.08 eV, which reaches beyond those 1.5 eV. Within 1.5 eV of the Fermi level it is lowest (0.15) at +0.80 eV."]}, "run_times": {"this_property": ["Our DFT code, r²SCAN single point with density of states (6 atoms, 9×9×9 k-mesh, 17×17×17 k-mesh for the density of states): 31 s on 16 vCPUs (AMD EPYC)."]}}